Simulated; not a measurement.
{"material": "amorphous Ti₈₄Zr₁₆ oxide", "nominal_atomic_percent": {"O": 66.67, "Ti": 28.0, "Zr": 5.33}, "how_its_cells_were_made": "The learned potential PET-MAD-S 1.6 cooled 6 melts of about 100 atoms (starting temperature 2900 to 3200 K) at 64 to 71 K/ps, with its pressure corrected to DFT's, to 45% of their starting temperature, and then to 300 K in a few ps. VASP, in r²SCAN+rVV10 without spin, then relaxed each glass's atoms and volume at 0 K. Springs kept the hot anions from pairing. So fast a quench leaves more disorder than a real glass has, and the composition may really crystallise or unmix.", "cell": "Number 4 of 6. One cell's values scatter about the glass's.", "atoms_in_the_cell": {"O": 66, "Ti": 28, "Zr": 5}, "structure": {"method": "A learned potential's quench, last relaxed in r²SCAN+rVV10 by our DFT code.", "cubic_cell_side_angstrom": 10.391, "positions_angstrom": {"O": [[3.52, 3.14, 5.48], [1.72, 8.92, 1.52], [6.49, 10.06, 5.14], [5.77, 1.55, 6.75], [2.34, 6.0, 1.47], [2.64, 2.38, 2.88], [2.7, 7.45, 7.43], [2.2, 4.31, 7.6], [3.73, 5.99, 5.55], [5.24, 9.85, 1.67], [10.12, 5.6, 8.18], [0.49, 3.9, 2.53], [6.58, 6.41, 4.38], [7.87, 5.58, 9.18], [1.29, 1.73, 8.67], [3.64, 5.72, 9.65], [9.75, 8.33, 6.11], [7.33, 6.64, 1.63], [3.17, 0.83, 0.89], [4.97, 1.39, 3.77], [7.82, 6.59, 6.7], [3.61, 1.59, 8.66], [9.58, 0.86, 6.75], [0.02, 10.25, 9.81], [9.17, 9.81, 4.26], [4.6, 3.67, 8.5], [3.8, 9.73, 6.73], [9.23, 8.1, 8.9], [5.49, 10.33, 8.69], [8.95, 7.19, 4.03], [1.02, 9.54, 7.48], [1.49, 7.36, 9.65], [1.04, 3.8, 10.09], [7.11, 8.48, 10.19], [8.18, 0.82, 9.37], [4.91, 6.68, 2.1], [4.58, 8.22, 10.35], [8.49, 4.87, 2.91], [2.79, 9.63, 9.4], [0.6, 6.83, 2.94], [5.52, 1.46, 0.16], [1.06, 3.63, 4.96], [4.46, 4.21, 2.59], [5.37, 7.95, 6.09], [8.91, 3.28, 0.49], [6.59, 2.88, 1.98], [6.74, 8.64, 3.11], [6.85, 3.06, 9.37], [1.95, 1.0, 6.08], [3.26, 3.41, 0.53], [4.02, 8.89, 4.07], [6.03, 3.99, 4.72], [0.97, 6.17, 5.86], [7.27, 8.94, 7.32], [9.46, 8.39, 1.36], [6.72, 4.34, 7.19], [8.79, 2.17, 3.65], [5.79, 4.94, 0.53], [8.33, 0.48, 1.46], [9.29, 3.23, 8.26], [9.03, 4.35, 5.57], [0.57, 1.28, 1.52], [0.69, 0.89, 4.08], [5.69, 6.56, 8.27], [1.64, 8.69, 5.02], [10.0, 5.95, 0.71]], "Ti": [[2.38, 0.34, 7.76], [0.38, 7.41, 4.65], [7.54, 2.12, 0.56], [5.42, 9.85, 3.57], [9.56, 3.78, 3.91], [5.99, 8.01, 1.41], [2.0, 2.14, 4.58], [3.53, 8.13, 5.7], [2.65, 3.22, 9.02], [6.0, 4.87, 9.13], [1.42, 2.93, 1.46], [1.57, 10.32, 0.48], [4.46, 10.16, 10.28], [9.02, 6.72, 2.23], [5.21, 2.51, 5.23], [3.33, 7.41, 9.16], [5.54, 2.0, 8.62], [1.1, 7.2, 1.13], [8.77, 9.49, 10.38], [0.25, 10.16, 5.71], [2.31, 4.8, 5.92], [9.75, 4.6, 9.84], [9.5, 0.67, 2.97], [7.5, 7.44, 8.55], [3.95, 5.31, 1.12], [5.73, 9.85, 6.88], [9.71, 1.43, 8.46], [8.56, 4.75, 7.23]], "Zr": [[0.5, 7.46, 7.76], [4.55, 2.28, 1.85], [7.67, 8.24, 5.18], [5.8, 5.81, 6.09], [6.39, 5.05, 2.77]]}}, "density": {"method": "The volume that VASP's r²SCAN+rVV10 gave after the learned potential's quench.", "known_error": "It was 4% from the measured density (root mean square) in 45 oxide glasses and dense films.", "g_per_cm3": 4.22}, "thermal_conductivity": {"method": "Calculated by the harmonic theory of Allen and Feldman, in r²SCAN+rVV10 without spin, by our plane-wave PAW DFT code. That relaxed the cell's atoms again at its volume, to 0.003 eV/Å, and found its force constants by perturbation theory, at 500 eV and Γ. They were interpolated to 4×4×4 wavevectors, with the long-ranged forces of the Born charges. A mode's diffusivity sums its couplings to the others by the heat flux, and we gave that sum's delta function a Gaussian's standard deviation of 1.2 meV, which is four spacings of the lower half of the modes. The modes have Bose–Einstein statistics, and the structure is frozen at every temperature. Anharmonicity, the long free paths of sound waves, any electrons' heat and a film's interfaces are left out.", "known_error": "It usually reads low, and it failed its check on films. For about 55 bulk oxide glasses at room temperature, it gave a median 0.8 of the measured value, and 0.65 to 1.1 for eight in ten. About a quarter of those were measured as diffusivities, which we multiplied by our own heat capacities. For 19 oxide and nitride films the median was 0.8 too, but that range was 0.5 to 1.6, and it predicted the changes between one laboratory's films no better than assuming none. In–Zn and In–Ga–Zn oxides read 0.45 to 0.75, and no oxide of Hf or Zr could be checked. Other temperatures are nearly unchecked, and the cold values can be much lower still, as Si₃N₄'s was at 100 K.", "at_300_k_w_per_m_k": 1.2, "along_x_y_and_z_at_300_k_w_per_m_k": [1.11, 1.2, 1.28], "by_temperature_w_per_m_k": {"100 K": 0.514, "150 K": 0.773, "200 K": 0.964, "250 K": 1.1, "300 K": 1.2, "400 K": 1.32, "500 K": 1.39, "600 K": 1.43}}, "dielectric_response": {"method": "Perturbation theory in r²SCAN+rVV10 by our DFT code, on a shifted 2×2×2 mesh, with the ions' part from the harmonic modes at Γ. One soft mode can dominate that part in a cell.", "known_error": "These weren't themselves checked against measurements. In 356 oxide cells both constants were a median 2% above those of a method in VASP, whose static constant erred by about 25% against measured oxides. That one was 1.6 to 1.8 times too high for five of nine films with much La or Zr, and only 0.4 to 0.6 of the four highest measured constants, those of Nb₂O₅, SrTa₂O₆, LaLuO₃ and a bismuth borate.", "electronic_dielectric_constant": 5.59, "static_dielectric_constant": 33.3, "mean_born_charges_e": {"O": -2.67, "Ti": 5.3, "Zr": 5.62}}, "run_times": ["r²SCAN+rVV10 relaxation, perturbation theory with a field and Allen–Feldman sums in our DFT code (99 atoms): 497 s on 16 vCPUs (AMD EPYC)."]}